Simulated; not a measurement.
{"formula": "MgP2O6", "space_group": "C2/c", "property": "point defect", "of": {"defect": "Mg vacancy", "site": ["Mg", "4c", 0.25, 0.25, 0]}, "method": {"name": "r²SCAN supercell at one k-point, searched from several starting structures in PBEsol, corrected for its size, and set against HSE06's band edges", "program": "VASP 6.6.1, with our DFT code for the band edges and the permittivity, and pydefect 0.10.1 for the correction", "known_error": "This sort of defect wasn't checked systematically, but donors' levels deeper than 0.1 eV were 0.4 eV from measured ones on average, and anion vacancies' 0.6 eV, and localised holes were up to 0.8 eV too deep; formation energies were 0.5 eV off for Schottky and Frenkel pairs, nearly all in halides, and a like calculation of neutral oxygen vacancies was 0.8 eV off."}, "notes": ["The remaining notes are on the crystal's structure and ground state.", "The gap in r²SCAN is typically 20 to 30% too narrow, by our tests."], "caution": "Some of these results are doubtful; see the notes after them.", "structure": {"cell": {"a": 11.749, "b": 8.261, "c": 9.982, "beta": 119.04}, "sites": [["Mg", "4c", 0.25, 0.25, 0], ["Mg", "4e", 0, 0.5526, 0.25], ["P", "8f", 0.0088, 0.2383, 0.4768], ["P", "8f", 0.1972, 0.0096, 0.6967], ["O", "8f", 0.0289, 0.3809, 0.4033], ["O", "8f", 0.0493, 0.2588, 0.9185], ["O", "8f", 0.0759, 0.1072, 0.1517], ["O", "8f", 0.1444, 0.146, 0.5665], ["O", "8f", 0.2016, 0.4191, 0.8246], ["O", "8f", 0.2333, 0.0795, 0.8474]], "relaxed_in": "r²SCAN", "starting_structure": "a calculated one from the Materials Project"}, "values": {"host_band_gap_eV": 7.74, "stable_charges": [0, -1, -2], "further_charges_may_be_stable": true, "transition_levels": [{"charges": "0/-1", "above_valence_band_eV": null, "below_conduction_band_eV": null}, {"charges": "-1/-2", "above_valence_band_eV": 3.1, "below_conduction_band_eV": 4.64, "kind": "hole localised at the defect"}], "formation_energy_with_fermi_level_at_valence_band_top_eV": {"+2": 4.7, "0": null, "-1": 5.14, "-2": 8.24}, "formation_energy_with_fermi_level_in_mid_gap_eV": 0.5, "growth_for_these_energies": {"favours_the_defect": "most", "chemical_potentials_from_elements_at_0_K_eV": {"Mg": -7.11}, "in_equilibrium_with": ["O₂ gas at 1000 K and 1 bar", "solid MgP₄O₁₁ from the Materials Project"]}, "opposite_growth": {"chemical_potentials_from_elements_at_0_K_eV": {"Mg": -3.92}, "in_equilibrium_with": ["elemental P", "solid Mg₂P₂O₇ from the Materials Project"], "adds_to_formation_energy_eV": 3.19}, "unpaired_electrons": {"-1": 1, "-2": 0}, "capture_of_a_carrier": {"charge_before": -1, "captures": "electron", "zero_phonon_line_eV": 4.64, "relaxation_energy_eV": 1.47, "mean_phonon_energy_meV": 110, "huang_rhys_factor": 13.4, "classical_barrier_to_nonradiative_capture_eV": 1.7, "emission_peak_if_radiative_eV": 3.17, "emission_width_at_300_K_eV": 0.96}}, "ground_state": {"method": "r²SCAN", "program": "our DFT code", "energy_above_hull_meV_per_atom": 0, "magnetic_order": "none"}, "notes_on_the_results": {"notes": ["Charges from +4 to −2 were calculated, in a supercell of 108 atoms whose images lie 10.0 Å apart. There, at one mean-value k-point, away from Γ, VASP relaxed 55 defect structures with PBEsol, and then, with r²SCAN, the best at each charge that the defect held. A relaxation stops, often at its first step in the second functional, once it is predicted to gain under 4 meV more in the first or 8 meV in the second, and that gain is counted. One that runs out of steps may have up to 50 meV left. The size correction (after Kumagai and Oba) uses a static permittivity of 4.6 to 6.0 by axis. Of two sites it is on the one that is lowest at a charge of −2, by 0.27 eV in PBEsol. Its other charges were started only there, and on another site its levels may differ.", "Aligned by the mean electrostatic potential, HSE06's valence-band top lies 0.87 eV below r²SCAN's, and its conduction-band bottom 0.35 eV above r²SCAN's, whose gap is 6.52 eV with the supercell's settings. Unless it is said below, a deep level stays put while those edges move, so its depth changes by that edge's shift.", "The level (0/−1) isn't given: a further hole may well be held like the one before it, but this method can't show how deeply. At the level (−1/−2) the hole is localised on a single O (one with 1 P neighbour). Its energy is taken from the orbital that it empties, in the distorted cell with that orbital filled, since r²SCAN would spread it out, and moves with the valence-band top from r²SCAN to HSE06.", "At a charge of −2, its 6 nearest O (at first 2.01 to 2.09 Å away) move about 0.2 Å outwards. At a charge of +2, one O atom nearby moves 1.9 Å, into the empty site, and then has 2 O at 1.44 to 1.53 Å. At a charge of −1 the defect has the localised hole. 84% of its orbital is on one O, with 8% on another O nearby. The first O's bond to P, of 1.45 Å, lengthens by 0.10 Å.", "At a charge of −1 the defect can capture an electron from the conduction-band bottom, which frees 4.64 eV. The atoms then move, by 1.9 amu^½ Å in mass-weighted distance, and give 1.47 eV to phonons, so the emission peaks at 3.17 eV. Of that relaxation, 0.39 eV is the correction for the cell's size, mostly for the ions' polarisation beyond it. The motion and its forces are only those within the cell. By the forces that set off that motion, the phonons' mean energy is 110 meV, and so the Huang–Rhys factor is 13. That makes the band 0.95 eV wide at half its height in the cold, and 0.96 eV at 300 K. The two states' parabolas cross 1.7 eV up, which is the classical barrier to capture without light. Any error in HSE06's gap passes into these energies. Stiff modes rule the phonons' mean energy, so the Huang–Rhys factor is a lower bound. The electron is taken from its band's edge, though by this method it first traps itself in this crystal, by 1.69 eV, which would lower the zero-phonon line by as much. In our tests in GaN, this method's emission peaks were 0.15 to 0.9 eV too low.", "At a charge of +2 at least one starting structure didn't settle, or rearranged the whole cell, and is left out. At a charge of 0 or above, the vacancy's holes can bond the anions around it in many ways. So further starting structures brought those anions together, or moved one towards the empty site. The most promising new structures, if any, were also relaxed in r²SCAN, and count where it finds them clearly lower. A still lower one isn't ruled out.", "These further numbers aren't settled. States at a charge of +1 and 0 aren't counted, since this method can't put a further, loosely held hole on the same footing as the trapped first one. If they are counted, then by r²SCAN's own states, at +4, +3, +2, +1, 0, −1 and −2, without the trapped one, (+2/+1) lies 0.49 eV inside the valence band, (+1/0) lies 0.30 eV above the valence-band top and (0/−1) lies 1.52 eV above the valence-band top.", "By this method a hole also traps itself in the perfect crystal, by 1.04 eV, so no more than the rest of its depth binds it to the defect. Whether a charge more positive than 0 is stable isn't known, since that turns on an energy that this method can't give.", "These numbers aren't settled, and are only for information. With the Fermi level at the valence-band top, the formation energy came out at 4.89 eV or less at a charge of 0. A bound isn't a run's energy, but that of the next charge with a weakly bound carrier added.", "O₂ is taken as no richer than at 1000 K and 1 bar, and all else is at 0 K. With the Fermi level less than 3.62 eV below the conduction-band bottom its energy is below zero, so it would form until it had pushed the Fermi level back.", "The size correction reaches 1.5 eV, so the energy at a charge of −2 is less sure. Only the nearest neighbours are listed, so longer bonds may be left out. HSE06 often makes so wide a gap too narrow, by a few tenths of an eV or, in the widest, by over 2 eV, so levels may lie further from one edge or both than is given, and one just inside the true gap may be missed. The edges' error also passes into the formation energies of charged states, and of those with a shallow or localised carrier.", "Another form of this crystal is 2 meV per atom lower, so this one may be unstable to a distortion that this supercell can't hold."]}, "run_times": {"this_property": ["Our DFT code, r²SCAN single point (36 atoms, 30 k-points): 37 s on 4 vCPUs (AMD EPYC).", "Our DFT code, HSE06 single point with band energies (36 atoms, 16 k-points, bands at 1 k-point): 1.8 min on 16 vCPUs (AMD EPYC).", "Our DFT code, r²SCAN single point with band energies (36 atoms, 48 k-points, bands at 4 k-points): 10 s on 16 vCPUs (AMD EPYC).", "Our DFT code, r²SCAN DFPT Γ-point phonons, permittivity and Born charges with their ground state (36 atoms, 30 k-points, further k-points of its own for the field's response): 94 s on 16 vCPUs (AMD EPYC).", "pydefect, finite-size charge corrections, 59 runs: 2 to 8 s each on 4 vCPUs, summing to 2.6 min.", "Its runs, timed or not, include those on the perfect crystal, and any on an element, but not those behind its hull of competing phases."]}}